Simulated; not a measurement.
{"material": "a (110) superlattice of rutile TiO₂ and GeO₂, with 2 and 1 planes of cations in turn, stress-free", "wanted": "its permittivity, soft modes and gap, as a capacitor's dielectric", "series": ["a (110) superlattice of rutile TiO₂ and another oxide, with 2 and 1 planes of cations in turn, stress-free: that oxide changes", "a (110) superlattice of rutile TiO₂ and GeO₂, stress-free: the number of planes of each changes", "a (hkl) superlattice of rutile TiO₂ and GeO₂, with 2 and 1 planes of cations in turn, stress-free: the layers' plane changes"], "method": "Plane-wave PAW DFT in VASP 6.6.1 (a patched build, r10), at 0 K and without spin, in a neutral periodic cell, Ti₈Ge₄O₂₄. It has a cutoff of 600 eV, mostly the GW potentials, a correction for Pulay stress, and 12 k-points, moved a quarter of a step off Γ. The learned potential PET-MAD searched for distortions from 34 shaken starts, and PBEsol relaxed its lowest minimum. Each functional relaxed the atoms and the lattice itself, and went on downhill wherever a vibration at Γ was unstable, alone or with a strain, whose stiffness was taken from the learned potential. So only distortions with this cell's period were tried. Force constants are by central differences: along all 105 directions in PBEsol, and along the soft and polar ones (15 in r²SCAN+rVV10 and 15 in the LDA) in the others, with PBEsol's between the rest. Optical permittivities and Born charges are by perturbation theory, which VASP doesn't have for meta-GGAs. So each permittivity that is labelled r²SCAN+rVV10 has that functional's structure and forces, but PBEsol's optical part and Born charges on that structure. For fields of 1 MV/cm, the atoms are relaxed at fixed strain under the field's forces on their zero-field Born charges, with the symmetry that the field leaves. Gaps are on a finer mesh through Γ. A hybrid's is for the r²SCAN+rVV10 structure, as PBEsol's gap there plus the hybrid's change from it on a coarse mesh. The dielectric-dependent hybrid is PBE0 with its share of exact exchange set to 1 over PBEsol's mean optical permittivity there. In r²SCAN+rVV10 the force on an atom of Ge has a numerical ripple as it crosses the real-space grid. That was measured by sliding the whole crystal rigidly, at one k-point, and taken off the force constants, though some of it remains in the structure and in the values in a field. ", "definitions": "Permittivities are relative and at fixed strain, for one domain with classical ions at 0 K, and have no part from moving walls, hopping defects or carriers. a, b and c are the conventional axes of the ideal rutile structure, as this cell deforms them. Where it shears them, values along a, b and c are along the three perpendicular directions that lie nearest to them. A mean is a third of the trace. A numerical range is for every force constant being 0.1 eV/Å² stiffer or softer, and a permittivity is given as over a value where a direction that carries a dipole is too flat to resolve. The permittivity between two fields is the change in electric displacement over the change in field, each applied to the relaxed cell. An axis's soft mode is the lowest transverse vibration that gives at least a tenth of the ions' permittivity along it, or else the one that gives most. Where several give about a tenth, a slight change in the forces can change which that is. A negative frequency is an imaginary one. A polar distortion is one that allows a polarisation which the ions on their ideal sites wouldn't, and may be only a dopant's off-centring. Shifts are from the nearest ideal sites, less the anions' mean shift. Their polarisation has no part from the electrons, and includes that of the atoms that move around a dopant or vacancy, which isn't ferroelectricity. Space groups hold within 0.012 Å, and coordinations are Hoppe's effective ones. A cell's framework is the bonds of the cations on Ti's sites, up to 1.3 times each one's mean length. The cell counts as its phase while it keeps most of the ideal framework's bonds, gains few others, and keeps roughly its shape, so it may be tilted, distorted, or rebuilt around a dopant.", "known_errors": ["Against measurements, where the first method is judged by marks that were set beforehand. In these checks alone, a cell with any polar distortion counts as having a 1/ε of 0, since none of the measured crystals is ferroelectric.", "1/ε of rutile, anatase, SnO₂ and GeO₂ at room temperature, in r²SCAN+rVV10, PBEsol and the LDA: 7 values are off by a mean 27%, 31% and 21%, or with signs −23%, −31% and −19% (mark 20%). That misses.", "1/ε of rutile, titanates and BaZrO₃ under 50 K, in r²SCAN+rVV10, PBEsol and the LDA: 6 values are off by a mean 32%, 49% and 31%, or with signs −27%, −49% and −2.7% (mark 20%). That misses.", "1/ε between undoped oxides or their axes, in r²SCAN+rVV10, PBEsol and the LDA: 20 changes are off by 23%, 24% and 26% of their mean size (mark 50%); the sign is right in 20, 20 and 20 of 20 (mark 80%). That passes. Scored again afterwards, with each polar cell's own permittivity: 20 changes are off by 24%, 26% and 26% of their mean size; the sign is right in 20, 19 and 20 of 20.", "SrTiO₃'s permittivity between ±1 MV/cm at room temperature, from a fit that is probably extrapolated, and which of two directions in rutile a field lowers more, in r²SCAN+rVV10, PBEsol and the LDA: 1 value is off by 39%, 54% and 17%, or with signs 39%, 54% and 17% (mark 30%); the sign is right in 1, 1 and 1 of 1 (mark 100%). That misses.", "Undoped oxides' soft modes at room temperature, in r²SCAN+rVV10, PBEsol and the LDA: 11 values are off by a mean 17%, 27% and 15%, or with signs −14%, −27% and −9% (mark 15%). That misses.", "Undoped oxides' lattice constants at room temperature, in r²SCAN+rVV10, PBEsol and the LDA: 12 values are off by a mean 0.2%, 0.3% and 1.2%, or with signs −0.2%, −0.3% and −1.2% (mark 0.5%). That passes.", "Undoped oxides' optical permittivity, which for the first method is PBEsol's on its structure, in r²SCAN+rVV10, PBEsol and the LDA: 7 values are off by a mean 15%, 16% and 15%, or with signs 15%, 16% and 15% (mark 10%). That misses.", "Undoped oxides' gaps, mostly optical ones, in HSE06, the dielectric-dependent hybrid, r²SCAN+rVV10, PBEsol and the LDA: 18 values are off by a mean 8%, 6%, 29%, 42% and 40%, or with signs −2.6%, 3.0%, −29%, −42% and −40% (mark 10%); 11 changes are off by 38%, 20%, 38%, 48% and 43% of their mean size (mark 50%); the sign is right in 10, 11, 10, 9 and 10 of 11 (mark 80%). That passes.", "No superlattice has a check against measurements.", "Undoped rutile TiO₂ is much too soft here. Its permittivity in r²SCAN+rVV10 is about 270 along a and 440 along c, against a measured 90 and 167 at room temperature, and 115 and 251 at 4 K (Samara and Peercy). So it probably turns polar too readily with strain or dopants. In PBEsol even the stress-free crystal distorts, by its vibration at (½, ½, ¼), which the real one doesn't.", "A ferroelectric cell's permittivity is that of one frozen domain. So a dopant or strain that makes it more polar can lower it here, and yet raise it at room temperature, by bringing the Curie point nearer. No such permittivity has a check against measurements.", "A finer k-mesh moved a soft mode's force constant by up to 0.1 eV/Å² in rutile, anatase and SrTiO₃, which is about 3% of a permittivity of 100, and 30% of one of 1,000. Equivalent axes can differ by as much. Four cases were repeated whole on finer meshes, which moved their gaps by under 1%.", "In the first 63 repeats in Quantum ESPRESSO, with other potentials, PBEsol's 1/ε differed by a median 3%. Soft crystals differed more: KTaO₃'s permittivity was about 330 here and 2,500 there, and BaO's 109 and 75.", "The learned potential slightly favours polar forms. Of the first 135 cells that were searched again from another seed, two ended lower, by 1 and 4 meV per formula unit. "], "static_permittivity_normal_to_the_layers": {"r²SCAN+rVV10": 37.8, "PBEsol": 43.0, "LDA": 37.1}, "static_permittivity_along_a_b_c": {"r²SCAN+rVV10": [55.8, 55.8, 173], "PBEsol": [67.3, 67.3, 499], "LDA": [53.3, 53.3, 168]}, "mean_static_permittivity": {"r²SCAN+rVV10": 94.8, "PBEsol": 211, "LDA": 91.6}, "principal_static_permittivities": {"r²SCAN+rVV10": [37.8, 73.8, 173], "PBEsol": [43.0, 91.7, 499], "LDA": [37.1, 69.5, 168]}, "optical_permittivity_along_a_b_c": {"PBEsol on the r²SCAN+rVV10 structure": [6.23, 6.23, 7.49], "PBEsol": [6.21, 6.21, 7.51], "LDA": [6.2, 6.2, 7.47]}, "normal to the layers": {"static_permittivity's_numerical_range": {"r²SCAN+rVV10": [37.4, 38.3], "PBEsol": [42.4, 43.6], "LDA": [36.6, 37.5]}, "permittivity_between_fields_of_±1_MV_per_cm": {"r²SCAN+rVV10": 37.7, "PBEsol": 42.8, "LDA": 37.0}, "polarisation_gained_in_each_field_uC_per_cm2": {"r²SCAN+rVV10": [3.25, 3.25], "PBEsol": [3.7, 3.7], "LDA": [3.19, 3.19]}, "energy_stored_in_each_field_J_per_cm3": {"r²SCAN+rVV10": [1.63, 1.63], "PBEsol": [1.84, 1.84], "LDA": [1.59, 1.59]}}, "soft_mode_along_a_b_c_per_cm": {"r²SCAN+rVV10": [92, 92, 82], "PBEsol": [85, 85, 48], "LDA": [90, 90, 84]}, "its_share_of_the_ions'_permittivity": {"r²SCAN+rVV10": [0.13, 0.13, 0.58], "PBEsol": [0.17, 0.17, 0.83], "LDA": [0.13, 0.13, 0.57]}, "the_cell's_lowest_and_highest_optical_vibration_per_cm": {"PBEsol": [48, 808]}, "gap_eV": {"r²SCAN+rVV10": 2.08, "PBEsol": 1.65, "LDA": 1.67, "HSE06": 3.32, "dielectric-dependent hybrid": 3.09}, "dielectric-dependent_hybrid's_share_of_exact_exchange": 0.15, "space_group": {"r²SCAN+rVV10": "Cmmm", "PBEsol": "Cmmm", "LDA": "Cmmm"}, "a_b_c_A": {"r²SCAN+rVV10": [4.534, 4.534, 2.921], "PBEsol": [4.548, 4.548, 2.916], "LDA": [4.506, 4.506, 2.897]}, "angles_deg": {"r²SCAN+rVV10": [90.0, 90.0, 90.0], "PBEsol": [90.0, 90.0, 90.0], "LDA": [90.0, 90.0, 90.0]}, "volume_per_formula_unit_A3": {"r²SCAN+rVV10": 30.02, "PBEsol": 30.15, "LDA": 29.41}, "mean_polar_shift_of_Ti_along_a_b_c_A": {"r²SCAN+rVV10": [0.0, 0.0, 0.0], "PBEsol": [0.0, 0.0, 0.0], "LDA": [0.0, 0.0, 0.0]}, "what_explains_them_in_r²SCAN+rVV10": {"by_element": {"Ti": {"mean_bond_A": 1.942, "shortest_bond_A": 1.924, "coordination": 6.0, "largest_shift_A": 0.03, "mean_PBEsol_born_charge_along_a_b_c_e": [5.7, 5.7, 7.66]}, "Ge": {"mean_bond_A": 1.914, "shortest_bond_A": 1.893, "coordination": 6.0, "largest_shift_A": 0.0, "mean_PBEsol_born_charge_along_a_b_c_e": [4.88, 4.88, 4.47]}, "O": {"largest_shift_A": 0.06, "mean_PBEsol_born_charge_along_a_b_c_e": [-2.71, -2.71, -3.3]}}, "framework's_bonds": {"ideal": 72, "lost": 0, "new": 0}, "valence_edge": {"over_the_mean_potential_at_the_oxygen_cores_eV": 122.96, "elements'_shares": {"O": 0.99}}, "conduction_edge": {"over_the_mean_potential_at_the_oxygen_cores_eV": 125.03, "elements'_shares": {"Ti": 0.83, "Ge": 0.09, "O": 0.08}}}, "changes": {"from": "rutile TiO₂, stress-free", "1000 over the mean static permittivity": {"r²SCAN+rVV10": 7.4, "PBEsol": 2.6, "LDA": 6.8, "methods_agree_on_the_sign": "yes"}, "the gap, in eV": {"r²SCAN+rVV10": -0.13, "PBEsol": -0.22, "LDA": -0.17, "HSE06": -0.08, "dielectric-dependent hybrid": 0.09, "methods_agree_on_the_sign": "no"}}, "r²SCAN+rVV10_structure": {"cell_A": [[0.0, 0.0, 5.843], [4.534, -4.534, 0.0], [9.068, 4.534, 0.0]], "fractional_positions": {"Ti": "0.2500 0.5016 0.9969; 0.7500 0.5016 0.9969; 0.0000 0.0009 0.9983; 0.5000 0.0009 0.9983; 0.2500 0.8318 0.3364; 0.7500 0.8318 0.3364; 0.0000 0.3325 0.3350; 0.5000 0.3325 0.3350", "Ge": "0.2500 0.1667 0.6667; 0.7500 0.1667 0.6667; 0.0000 0.6667 0.6667; 0.5000 0.6667 0.6667", "O": "0.0000 0.4359 0.1282; 0.2500 0.1962 0.9983; 0.2500 0.8055 0.9983; 0.5000 0.4359 0.1282; 0.7500 0.1962 0.9983; 0.7500 0.8055 0.9983; 0.2500 0.1371 0.3350; 0.7500 0.1371 0.3350; 0.0000 0.8974 0.2051; 0.0000 0.7651 0.4698; 0.2500 0.5279 0.3350; 0.5000 0.8974 0.2051; 0.5000 0.7651 0.4698; 0.7500 0.5279 0.3350; 0.0000 0.2298 0.5405; 0.0000 0.1036 0.7929; 0.2500 0.4724 0.6667; 0.5000 0.2298 0.5405; 0.5000 0.1036 0.7929; 0.7500 0.4724 0.6667; 0.2500 0.8610 0.6667; 0.7500 0.8610 0.6667; 0.0000 0.5682 0.8635; 0.5000 0.5682 0.8635"}}, "run_times": ["a search with the learned potential PET-MAD, 3 runs (24 to 36 atoms): 45 to 96 s each on 16 vCPUs (AMD EPYC).", "PBEsol relaxation in VASP, 2 runs (36 atoms): 212 to 283 s each on 32 vCPUs (AMD EPYC, Intel Xeon).", "PBEsol forces on displaced atoms in VASP, 2 runs (36 atoms): 1,492 to 1,493 s each on 32 vCPUs (AMD EPYC).", "r²SCAN+rVV10 relaxation in VASP (36 atoms): 1,452 s on 32 vCPUs (AMD EPYC).", "PBEsol permittivity and Born charges by perturbation theory in VASP, 2 runs (36 atoms): 1,413 to 1,633 s each on 32 vCPUs (AMD EPYC).", "r²SCAN+rVV10 forces on displaced atoms in VASP, 2 runs (36 atoms): 1,018 to 1,344 s each on 32 vCPUs (AMD EPYC, Intel Xeon).", "r²SCAN+rVV10 forces on a crystal that slides across the grid in VASP, 4 runs (24 to 36 atoms): 154 to 836 s each on 16 vCPUs (Intel Xeon).", "r²SCAN+rVV10 relaxation under constant forces in VASP (36 atoms): 947 s on 32 vCPUs (Intel Xeon).", "r²SCAN+rVV10 levels on a fine mesh in VASP (36 atoms): 337 s on 32 vCPUs (AMD EPYC).", "PBEsol relaxation under constant forces in VASP (36 atoms): 353 s on 32 vCPUs (AMD EPYC).", "PBEsol levels on a fine mesh in VASP, 2 runs (36 atoms): 259 to 264 s each on 32 vCPUs (AMD EPYC).", "LDA relaxation in VASP (36 atoms): 548 s on 32 vCPUs (AMD EPYC).", "LDA forces on displaced atoms in VASP (36 atoms): 893 s on 32 vCPUs (AMD EPYC).", "LDA permittivity and Born charges by perturbation theory in VASP (36 atoms): 1,591 s on 32 vCPUs (AMD EPYC).", "LDA relaxation under constant forces in VASP (36 atoms): 147 s on 32 vCPUs (Intel Xeon).", "LDA levels on a fine mesh in VASP (36 atoms): 226 s on 32 vCPUs (AMD EPYC).", "HSE06 single point in VASP, 3 runs (24 to 36 atoms): 557 to 950 s each on 32 vCPUs (AMD EPYC, Intel Xeon).", "dielectric-dependent hybrid single point in VASP (36 atoms): 688 s on 32 vCPUs (AMD EPYC).", "PBEsol relaxation in VASP, 6 runs (24 atoms): 185 to 577 s each on 16 vCPUs (AMD EPYC, Intel Xeon).", "PBEsol forces on displaced atoms in VASP, 9 runs (24 atoms): 512 to 931 s each on 16 vCPUs (AMD EPYC, Intel Xeon).", "r²SCAN+rVV10 relaxation in VASP, 4 runs (24 atoms): 936 to 1,492 s each on 16 vCPUs (AMD EPYC, Intel Xeon).", "PBEsol permittivity and Born charges by perturbation theory in VASP, 2 runs (24 atoms): 937 to 1,226 s each on 16 vCPUs (AMD EPYC).", "r²SCAN+rVV10 forces on displaced atoms in VASP, 4 runs (24 atoms): 676 to 924 s each on 16 vCPUs (AMD EPYC, Intel Xeon).", "LDA relaxation in VASP, 2 runs (24 atoms): 311 to 877 s each on 16 vCPUs (AMD EPYC).", "LDA forces on displaced atoms in VASP, 2 runs (24 atoms): 286 to 407 s each on 16 vCPUs (AMD EPYC, Intel Xeon).", "PBEsol levels on a fine mesh in VASP, 2 runs (24 atoms): 126 to 295 s each on 16 vCPUs (AMD EPYC, Intel Xeon)."]}